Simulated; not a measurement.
{"formula": "Y6AuSb2", "space_group": "P-62m", "property": "a calculation that gave no result", "of": {"calculation": "magnetocrystalline anisotropy", "settings": {"functional": "r2SCAN", "self-consistent": false}}, "method": {"name": "magnetocrystalline anisotropy, for the crystal as relaxed in r²SCAN+rVV10", "program": "dft"}, "notes": ["The remaining notes are on the crystal's structure and ground state.", "r²SCAN+rVV10 can give a metal moments that are too large, or that the real one lacks, and can choose the wrong order."], "structure": {"cell": {"a": 8.287, "c": 4.194}, "sites": [["Y", "3f", 0.4066, 0, 0], ["Y", "3g", 0.7531, 0, 0.5], ["Au", "1a", 0, 0, 0], ["Sb", "2d", "1/3", "2/3", 0.5]], "relaxed_in": "r²SCAN+rVV10", "starting_structure": "a calculated one from the Alexandria database"}, "ground_state": {"method": "r²SCAN+rVV10", "program": "dft", "energy_above_hull_meV_per_atom": 7, "magnetic_order": "ferromagnetic"}, "notes_on_the_results": {"notes": ["The anisotropy is not settled, since the spins' response to spin–orbit coupling could not be solved."]}, "run_times": {"this_calculation": ["r²SCAN single point with force-theorem magnetic anisotropy, stopped by an error (9 atoms, 225 k-points, spin-polarised): 29 s on 16 vCPUs (AMD EPYC)."]}}